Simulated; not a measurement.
{"formula": "NaBa2ReN4", "space_group": "P2_1/m", "property": "relaxed structure and formation energy", "method": {"name": "r²SCAN", "program": "dft", "known_error": "On compounds other than oxides and halides in our tests, it missed measured formation enthalpies by 0.06 eV per atom and volumes by 1.6% on average. Its competing phases and elements may have used any of our builds. Put on one zero, their energies agreed within 0.13 meV per atom in nine of ten, but about one magnetic run in fifty ended in another state."}, "notes": ["A learned potential took the relaxation's first steps, and DFT finished it. No distortion of lower symmetry was looked for, except any that an order of spins or orbitals brings, so the crystal may be unstable against one.", "The values with spin–orbit coupling rest on a further run, with no atom moved. All the others leave it out.", "The hull is built from a list of measured and predicted phases of these elements, in the same method. Most of those were relaxed by a learned potential and then loosely by DFT, which in a few left the potential's cell as it was.", "In our tests the cohesive energies of 22 transition metals missed by 0.4 eV per atom on average, and a compound carries its elements' errors in proportion.", "A label such as Ba1 counts that element's sites, in the structure's order.", "The formation energy is relative to bcc Na, bcc Ba, hcp Re and N₂ molecules.", "Our list of phases has no other structure of this formula, so none was compared.", "The gap in r²SCAN is typically 20 to 30% too narrow, by our tests."], "structure": {"cell": {"a": 6.477, "b": 6.118, "c": 7.565, "beta": 102.63}, "sites": [["Na", "2e", 0.2226, 0.25, 0.2982], ["Ba", "2e", 0.7514, 0.25, 0.4611], ["Ba", "2e", 0.7568, 0.25, 0.9625], ["Re", "2e", 0.2188, 0.25, 0.7865], ["N", "2e", 0.3554, 0.25, 0.0222], ["N", "2e", 0.4098, 0.25, 0.6399], ["N", "4f", 0.0464, 0.0131, 0.7404]], "relaxed_in": "r²SCAN", "before_relaxation": {"source": "a guess, made by putting other elements into another crystal's structure, and relaxing or resizing it with learned potentials", "space_group": "P2_1/m", "cell": {"a": 6.461, "b": 6.129, "c": 7.502, "beta": 103.47}, "sites": [["Na", "2e", 0.2216, 0.25, 0.3042], ["Ba", "2e", 0.7478, 0.25, 0.4535], ["Ba", "2e", 0.7606, 0.25, 0.9576], ["Re", "2e", 0.2201, 0.25, 0.7898], ["N", "2e", 0.3588, 0.25, 0.0285], ["N", "2e", 0.4102, 0.25, 0.642], ["N", "4f", 0.0458, 0.0138, 0.7417]]}}, "values": {"formation_energy_eV_per_atom": -0.928, "energy_above_hull_meV_per_atom": 0, "cohesive_energy_eV_per_atom": 4.91, "band_gap_eV": 2.55, "gap_is_direct": false, "least_direct_gap_eV": 2.57, "density_g_per_cm3": 6.13, "volume_Å3_per_atom": 18.28, "magnetic_order": "none", "formation_energy_with_spin_orbit_eV_per_atom": -0.92, "band_gap_with_spin_orbit_eV": 2.55, "least_direct_gap_with_spin_orbit_eV": 2.58, "dimensions_of_bonding": 3, "is_polar": false, "nearest_neighbours_Å": {"Re–N": 1.81, "Na–N": 2.34, "Ba–N": 2.73}, "neighbours": {"Na": "4 N (2 at 2.34, 1 at 2.43 and 1 at 2.60 Å) [NaN₄, with angles of 87, 107 and 133°]", "Ba1": "8 N (5 at 2.74 to 2.91, 2 at 3.27 and 1 at 3.73 Å), 4 Na (1 at 3.38, 1 at 3.53 and 2 at 3.55 Å) and 3 Re (1 at 3.46 and 2 at 3.61 Å) [1 more N at 4.18 Å]", "Ba2": "8 N at 2.73 to 3.15 Å", "Re": "4 N (1 at 1.81, 2 at 1.82 and 1 at 1.83 Å) [ReN₄ tetrahedron]", "N1": "1 Re at 1.81 Å, 1 Na at 2.43 Å and 5 Ba (1 at 2.73, 2 at 3.15 and 2 at 3.73 to 3.80 Å)", "N2": "1 Re at 1.83 Å, 1 Na at 2.60 Å and 4 Ba (1 at 2.83, 1 at 2.93 and 2 at 3.27 Å)", "N3": "1 Re at 1.82 Å, 1 Na at 2.34 Å and 4 Ba at 2.74 to 3.13 Å"}, "shortest_distances_of_other_pairs_Å": {"Ba–Re": 3.45, "Na–Re": 3.7, "Ba–Ba": 3.78}, "lowest_mixture_of_other_formulas": [{"formula": "Ba3ReN4", "space_group": "Pbca", "share_of_atoms": 0.667, "formation_energy_eV_per_atom": -0.973, "structure_is_by_analogy": true}, {"formula": "Na7Re2N7", "space_group": "P1", "share_of_atoms": 0.267, "formation_energy_eV_per_atom": -0.441, "structure_is_from": "our own calculations"}, {"formula": "N2", "space_group": "Pa-3", "share_of_atoms": 0.033, "formation_energy_eV_per_atom": -0.016, "structure_is_from": "the Materials Project"}, {"formula": "NaReN2", "space_group": "P6_3/mmc", "share_of_atoms": 0.033, "formation_energy_eV_per_atom": -0.493, "structure_is_from": "our own calculations"}], "energy_above_that_mixture_meV_per_atom": -145}, "notes_on_the_results": {"notes": ["Through its 4 N, Na shares edges with 7 Ba, and corners with 2 Ba and 4 Re. Through its 8 N, Ba1 shares faces with 2 Ba, edges with 4 Na, 6 Ba and 3 Re, and corners with 6 Ba and 2 Re. Through its 8 N, Ba2 shares faces with 2 Ba, edges with 3 Na, 6 Ba and 4 Re, and corners with 2 Na and 6 Ba. Through its 4 N, Re shares edges with 7 Ba, and corners with 4 Na and 2 Ba.", "The relaxed crystal is itself among the listed phases, one built by analogy with a form of LiBa₂ReN₄.", "No moments survive from a start with parallel spins.", "The band gap is indirect, from a point near k = (0.53, 0, −0.32) to Γ. The least direct gap lies at Γ. Here k is in the reciprocal axes of the conventional cell."]}, "run_times": {"relaxation_and_ground_state": ["The learned potential PET-MAD, first guess at the structure, which DFT may not use (16 atoms): 10 s on 4 vCPUs (AMD EPYC).", "r²SCAN single point, 3 runs (16 atoms): from 5 s (24 k-points) to 27 s (120 k-points) on 4 vCPUs, summing to 42 s.", "r²SCAN relaxation (16 atoms, 36 k-points, 6 steps): 9 s on 16 vCPUs (AMD EPYC).", "r²SCAN single point with band energies, 2 runs (16 atoms, 36 k-points): 7 s (bands at 43 k-points) and 12 s (bands at 97 k-points) on 16 vCPUs (AMD EPYC).", "r²SCAN single point with band energies (16 atoms, 36 k-points, bands at 10 k-points): 10 s on 4 vCPUs (AMD EPYC).", "r²SCAN+SOC single point with band energies (16 atoms, 24 k-points, bands at 15 k-points): 6 s on 16 vCPUs (AMD EPYC).", "Together these used 13 vCPU-minutes."]}}